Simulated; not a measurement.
{"formula": "SrFeSn3", "space_group": "I4mm", "property": "Bader charges", "method": {"name": "r²SCAN, with Bader's analysis of the density", "program": "our DFT code", "known_error": "In our tests on over 100 crystals, our DFT code's and VASP's mean charges of an element differed by 0.01 e in the median, and by about 0.3 e at most, in perchlorates, where our DFT code's match a calculation with all the electrons."}, "notes": ["Sites are numbered by element in the order of the structure's list, and are given only where an element's atoms differ by 0.05 e or more.", "A Bader charge is not an oxidation state: in a salt it's usually smaller, and in an alloy it also counts how the atoms share the space.", "Our own script averages the atoms' charges, and gives any maximum of the density on a bond between two like atoms of a non-metal or metalloid to those atoms.", "Electrons between the atoms, as in an electride, count as an atom's unless the density has a maximum there.", "The values leave out spin–orbit coupling.", "The remaining notes are on the crystal's structure and ground state.", "r²SCAN puts the magnetic metals Cr, Fe and Co too low in energy beside many of their compounds, so one that has been made can seem unstable, most of all where that element is among its competing phases. r²SCAN puts grey tin, the reference for Sn, about 0.1 eV per atom too far below white tin, the metal (against the real difference in Mehl et al., arXiv:2010.07168). So a metal's formation energy can be about 0.1 eV too high for each Sn atom, as our fit to measured intermetallics also finds, with a wide scatter. That changes its energy above the hull only where elemental Sn is a competing phase.", "r²SCAN can give a metal moments that are too large, or that the real one lacks, and can choose the wrong order."], "values": {"mean_charges_e": {"Sr": 1.39, "Fe": -0.16, "Sn": -0.41}, "charges_of_unlike_sites_e": {"Sn1": -0.62, "Sn2": -0.3}, "mean_basin_volumes_Å3": {"Sr": 20.6, "Fe": 17.4, "Sn": 30.5}}, "structure": {"cell": {"a": 4.85, "c": 10.99}, "sites": [["Sr", "2a", 0, 0, 0], ["Fe", "2a", 0, 0, 0.3302], ["Sn", "2a", 0, 0, 0.5597], ["Sn", "4b", 0, 0.5, 0.2453]], "relaxed_in": "r²SCAN", "starting_structure": "a calculated one from the Alexandria database"}, "ground_state": {"method": "r²SCAN", "program": "our DFT code", "energy_above_hull_meV_per_atom": 170, "magnetic_order": "ferromagnetic"}, "run_times": {"this_property": ["Our DFT code, r²SCAN single point with Bader charges (5 atoms, 784 k-points, spin-polarised): 45 s on 4 vCPUs (AMD EPYC)."]}}